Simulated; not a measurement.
{"formula": "RbTlVI6", "space_group": "P312", "property": "orbital make-up of the electronic states", "method": {"name": "r²SCAN+U+rVV10 (U = 1 eV on V), with Löwdin's projections of the states", "program": "our DFT code", "known_error": "In our tests on eleven compounds of Cr to Ni, VASP's U, which acts on other orbitals than our DFT code's, gave the d states 1 to 9 points more of the valence edge, in one made the lowest empty state another band's, and moved the d states' centre up by up to 0.4 eV and the anion's p down by up to 0.6 in the five where those were compared, while another choice of orbitals often changes a share by 10 to 60% of itself."}, "notes": ["Our DFT code projects the states on free atoms' orbitals, made orthogonal by Löwdin's method, and our own script averages over energy, so counts and shares are approximate.", "A shell's centre is the mean energy of the middle 80% of its filled states, over all its element's atoms, and its marks are the means around their 10% and 90% points. Its count includes its share of the bonds, so a formally empty shell has one too.", "Energies are from the valence-band top, and states are counted down to −17 eV. A shell may have gaps between its marks, so its centre is a mean and needn't be a level. Weight in a distant band can pull a mark far out, and the centre too.", "The U lowers the filled states of the shell that it acts on and raises the empty ones, so these figures depend on its size.", "The shares of the highest filled and the lowest empty state are means over any states that are degenerate with them. Those within 0.3 eV can differ, since a flatter band nearby can outweigh that state.", "The rest of the states lies in shells that aren't named, such as most elements' outer s, or in no orbital, as between the atoms. Most metals' empty p shells aren't projected on, so their neighbours' counts and shares take in part of that weight.", "These states are calculated without spin–orbit coupling, which would split I 5p, Rb 4p and Tl 6p.", "The remaining notes are on the crystal's structure and ground state.", "In our tests on five chlorides and bromides, the gap in r²SCAN with a U was up to 1.5 eV too narrow.", "r²SCAN+U+rVV10 can choose the wrong magnetic order, or give one to a crystal that really has none."], "caution": "The crystal's structure or ground state is in some doubt; see the notes after the results.", "values": {"filled_shells": {"Rb 4p": {"electrons_per_atom": 6.0, "centre_eV": -10.4, "lower_mark_eV": -10.6, "upper_mark_eV": -10.4}, "Tl 6s": {"electrons_per_atom": 1.4, "centre_eV": -5.98, "lower_mark_eV": -9.4, "upper_mark_eV": -4.1}, "Tl 6p": {"electrons_per_atom": 1.5, "centre_eV": null, "lower_mark_eV": null, "upper_mark_eV": -1.6}, "V 3d": {"electrons_per_atom": 3.7, "centre_eV": -0.82, "lower_mark_eV": -2.5, "upper_mark_eV": 0.0}, "I 5p": {"electrons_per_atom": 5.3, "centre_eV": -1.79, "lower_mark_eV": -3.3, "upper_mark_eV": -0.7}}, "shares_within_0.3_eV_of_the_valence_band_top_percent": {"V 3d": 67, "I 5p": 31, "Tl 6s": 1, "the rest": 1}, "shares_within_0.3_eV_of_the_conduction_band_bottom_percent": {"I 5p": 59, "Tl 6s": 30, "V 3d": 8, "the rest": 3}, "shares_of_the_highest_filled_state_percent": {"V 3d": 68, "I 5p": 31, "the rest": 1}, "shares_of_the_lowest_empty_state_percent": {"I 5p": 50, "Tl 6s": 27, "V 3d": 14, "the rest": 9}}, "structure": {"cell": {"a": 7.541, "c": 7.876}, "sites": [["Rb", "1a", 0, 0, 0], ["Tl", "1d", "1/3", "2/3", 0.5], ["V", "1f", "2/3", "1/3", 0.5], ["I", "6l", 0.3751, 0.0187, 0.7127]], "relaxed_in": "r²SCAN+U+rVV10 (U = 1 eV on V)", "starting_structure": "a calculated one from the Alexandria database"}, "ground_state": {"method": "r²SCAN+U+rVV10", "program": "our DFT code", "energy_above_hull_meV_per_atom": 74, "magnetic_order": "antiferromagnetic"}, "notes_on_the_results": {"notes": ["Part of Tl 6p lies far down, among the s bands, which pull its lower mark down to −12.2 eV, and can pull its centre too, which comes out at −5.30 eV, so neither is given as a value.", "The highest energy at which Rb 4p holds most of the states is −10.33 eV, and the next band begins 4.25 eV above that.", "The remaining notes are on the crystal's structure and ground state.", "A non-collinear magnetic order, of which none was calculated, is likely to be lower.", "The ground state's band edges weren't searched for again with spin–orbit coupling, so its gap with that may be too wide."]}, "run_times": {"this_property": ["Our DFT code, r²SCAN+U+rVV10 single point with density of states (18 atoms, 48 k-points, 280-point k-mesh for the density of states, spin-polarised): 5.4 min on 16 vCPUs (Intel Xeon)."]}}